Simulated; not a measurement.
{"formula": "SrZnGa2Sn", "space_group": "Imm2", "property": "plasma frequency and Fermi velocity", "method": {"name": "r²SCAN", "program": "The DFT code and BoltzTraP2 26.3.1", "known_error": "In our tests on 28 metals, its plasma frequencies missed the measured ones by 13% in the median and were mostly too high, most of all in the magnets Fe and FeSn, at 1.7 and 2.6 times the measured."}, "notes": ["BoltzTraP2 interpolated the bands from 5842 irreducible k-points. The sums over the Fermi surface are at 300 K, without spin–orbit coupling. The plasma frequency is Drude's, unscreened. All electrons are taken to have one mean free path λ, which isn't calculated. Correlations that make electrons heavier are left out."], "values": {"plasma_frequency_eV": 3.94, "rms_fermi_velocity_1e5_m_per_s": 8.37, "resistivity_times_mean_free_path_1e-16_ohm_m2": 28.6, "lowest_plasma_frequency_eV": 2.39, "highest_plasma_frequency_eV": 4.85, "resistivity_times_mean_free_path_along_best_axis_1e-16_ohm_m2": 20.0, "resistivity_times_mean_free_path_along_worst_axis_1e-16_ohm_m2": 64.1}, "structure": {"cell": {"a": 4.502, "b": 4.561, "c": 11.054}, "sites": [["Sr", "2a", 0, 0, 0], ["Zn", "2a", 0, 0, 0.384], ["Ga", "2a", 0, 0, 0.6066], ["Ga", "2b", 0, 0.5, 0.7494], ["Sn", "2b", 0, 0.5, 0.2511]], "relaxed_in": "r²SCAN", "starting_structure": "a calculated one from the Alexandria database"}, "ground_state": {"method": "r²SCAN", "program": "dft", "energy_above_hull_meV_per_atom": 35, "magnetic_order": "none"}, "notes_on_the_results": {"notes": ["The plasma frequency is 4.85 eV along b, 4.17 along a and 2.39 along c, with a root mean square of 3.94. On their own k-mesh, these sums have 0.19 states per eV and atom at the Fermi level.", "The resistivity times λ is 20.0 × 10⁻¹⁶ Ω m² along b, 25.5 along a and 64.1 along c, with a harmonic mean of 28.6."]}, "run_times": {"this_property": ["r²SCAN single point with band energies, 6 runs (5 atoms, 432 k-points): from 15 s (bands at 110 k-points) to 38 s (bands at 320 k-points) on 4 vCPUs (AMD EPYC), summing to 3.1 min.", "r²SCAN single point with band energies, 4 runs (5 atoms, 432 k-points): from 16 s (bands at 724 k-points) to 35 s (bands at 2,921 k-points) on 16 vCPUs (AMD EPYC), summing to 1.8 min.", "BoltzTraP2, band interpolation and Boltzmann transport, 4 runs (5 atoms, 3 bands): from 9 s (110 irreducible k-points) to 35 s (2,236 irreducible k-points) on 4 vCPUs (AMD EPYC), summing to 65 s.", "BoltzTraP2, band interpolation and Boltzmann transport (5 atoms, 3 bands, 5,842 irreducible k-points): 2.9 min on 32 vCPUs (AMD EPYC).", "Together these used 2.3 vCPU-hours."]}}